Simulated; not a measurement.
{"formula": "CaCu4Au8", "space_group": "I4/mmm", "property": "orbital make-up of the electronic states", "method": {"name": "r²SCAN, with Löwdin's projections of the states", "program": "our DFT code", "known_error": "In our tests on 61 crystals, our DFT code and VASP agreed within 0.05 eV on a centre and 1 point on a share nine times in ten, but another choice of orbitals often changes a share by 10 to 60% of itself, and typically moves a centre by 0.1 eV, or by 0.3 for an early metal's d and 0.7 for a metal's p."}, "notes": ["Our DFT code projects the states on free atoms' orbitals, made orthogonal by Löwdin's method, and our own script averages over energy, so counts and shares are approximate.", "A shell's centre is the mean energy of the middle 80% of its filled states, over all its element's atoms, and its marks are the means around their 10% and 90% points. Its count includes its share of the bonds, so a formally empty shell has one too.", "Energies are from the Fermi level, and states are counted down to −12 eV. A shell may have gaps between its marks, so its centre is a mean and needn't be a level. Weight in a distant band can pull a mark far out, and the centre too.", "Densities of states are of both spins, and are converged to about 5%, except beside narrow peaks and in dips. Those at the Fermi level are averaged over about 0.1 eV, so beside a steep edge they take in its tail.", "The empty d shell of Ca is projected on for the shares, and not for the counts.", "The d shell of Ca is wide enough to take in part of the neighbours' states, so its weight at the Fermi level can be too high.", "These states are calculated without spin–orbit coupling, which would split Au 5d."], "caution": "Some of these results are doubtful; see the notes after them.", "values": {"filled_shells": {"Cu 3d": {"electrons_per_atom": 9.8, "centre_eV": -2.58, "lower_mark_eV": -4.5, "upper_mark_eV": -1.7}, "Au 5d": {"electrons_per_atom": 9.8, "centre_eV": -4.53, "lower_mark_eV": -6.2, "upper_mark_eV": -2.4}}, "states_at_the_fermi_level_per_eV_per_atom": 0.26, "mean_states_per_eV_per_atom_in_ranges_from_the_fermi_level": {"−1.5 to 0 eV": 0.31, "−0.3 to 0 eV": 0.26, "0 to 0.3 eV": 0.26, "0 to 1.5 eV": 0.29}, "shares_at_the_fermi_level_percent": {"Au 5d": 16, "Cu 3d": 12, "Ca 3d": 6, "the rest": 66}, "states_at_the_fermi_level_per_eV_per_atom_of_its_element": {"Ca 3d": 0.19, "Cu 3d": 0.1, "Au 5d": 0.067}}, "structure": {"cell": {"a": 9.066, "c": 5.281}, "sites": [["Ca", "2a", 0, 0, 0], ["Cu", "8f", 0.25, 0.25, 0.25], ["Au", "8i", 0.3369, 0, 0], ["Au", "8j", 0.279, 0.5, 0]], "relaxed_in": "r²SCAN", "starting_structure": "a calculated one from the Open Quantum Materials Database"}, "ground_state": {"method": "r²SCAN", "program": "our DFT code", "energy_above_hull_meV_per_atom": 0, "magnetic_order": "none"}, "notes_on_the_results": {"notes": ["Within 1.5 eV of the Fermi level the density of states, per eV and atom and averaged over about 0.1 eV, is highest (0.53) at the lower end of that range. Within 1.5 eV of the Fermi level it is lowest (0.25) at +0.30 eV.", "The rest of the states lies in shells that aren't named, such as most elements' outer s, or in no orbital, as between the atoms. At the Fermi level it is so large that the named shells are a poor description. Most metals' empty p shells aren't projected on, so their neighbours' counts and shares take in part of that weight."]}, "run_times": {"this_property": ["Our DFT code, r²SCAN single point with density of states, 2 runs (13 atoms, 8×8×8 k-mesh, 15×15×15 k-mesh for the density of states): 45 to 72 s each on 16 vCPUs (Intel Xeon).", "Of these, the runs added for the analysis of the shells (methods run: r²SCAN) used 19 vCPU-minutes.", "Of these, the runs added for the analysis of the Fermi level (methods run: r²SCAN) used 12 vCPU-minutes.", "A calculation may also rest on runs that weren't added for it."]}}